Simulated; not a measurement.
{"formula": "CsNaZnTe2", "space_group": "C2/c", "property": "refractive index and optical absorption", "method": {"name": "r²SCAN+rVV10 by independent particles, moved to HSE06's gap, without excitons, local fields, phonons or spin–orbit coupling", "program": "dft", "known_error": "In our tests on 54 crystals with direct gaps over 1.2 eV, it missed the refractive index measured below the gap by 3% on average, while Abbe numbers were about a quarter too high, and absorption near the edge was often only half the measured."}, "notes": ["If p, d or f levels of Te form a band edge, spin–orbit coupling mixes them, which can shrink the spread between polarisations.", "The onsets share the error of HSE06's gap. In our tests on 150 semiconductors to which it gave 1 to 4 eV, HSE06 missed the measured gap by 0.3 eV on average, and was up to about 1 eV too narrow in ionic ones.", "The remaining notes are on the crystal's structure and ground state.", "The gap in r²SCAN+rVV10 is typically 20 to 30% too narrow, by our tests.", "With spin–orbit coupling a gap in r²SCAN+rVV10 is usually too narrow, so it needn't be nearer the real one than the gap without."], "caution": "Some of these results are doubtful; see the notes after them.", "structure": {"cell": {"a": 8.818, "b": 13.281, "c": 7.204, "beta": 121.72}, "sites": [["Cs", "4e", 0, 0.1232, 0.25], ["Na", "4e", 0, 0.7556, 0.25], ["Zn", "4e", 0, 0.5007, 0.25], ["Te", "8f", 0.1835, 0.3918, 0.1237]], "relaxed_in": "r²SCAN+rVV10", "starting_structure": "a calculated one, made by putting other elements into a structure from the Materials Project or the Crystallography Open Database and relaxing it with the learned potential PET-OMat"}, "values": {"refractive_index_at_long_wavelengths": 2.27, "electronic_permittivity": 5.14, "refractive_index_at_589_nm": 2.45, "refractive_index_at_589_nm_by_polarisation": {"perpendicular to the bc plane": 2.4, "along b": 2.43, "along c": 2.51}, "birefringence_at_long_wavelengths": 0.104, "birefringence_at_589_nm": 0.111, "abbe_number": null, "onset_of_direct_absorption_at_1_per_μm_eV": 2.88, "onset_above_band_gap_eV": 0.14, "onset_of_direct_absorption_at_10_per_μm_eV": 3.3, "direct_absorption_at_589_nm_per_μm": 0, "efficiency_of_an_ideal_solar_cell_0.5_μm_thick_by_direct_absorption_percent": 6.2}, "ground_state": {"method": "r²SCAN+rVV10", "program": "dft", "energy_above_hull_meV_per_atom": 24, "magnetic_order": "none"}, "notes_on_the_results": {"notes": ["Every transition is moved up by 0.33 eV, which makes the least direct gap 2.74 eV, as in HSE06. That is also its band gap.", "The transition across r²SCAN+rVV10's least direct gap, at Γ, is allowed: its Kane energy 2|p|²/m is 2.83 eV, as a mean over polarisations. Another strong transition lies only 0.15 eV higher, and isn't counted.", "Some polarisation reaches 1 per μm at 2.77 eV, and at 3.22 eV all of them do, a spread of 0.45 eV. The first polarisation lies at 14° from a and the last nearly perpendicular to the ab plane, 86° apart.", "Up to 10 eV, the mean ε₂, smoothed by 0.1 eV, has a peak of 9.7 at 5.0 eV.", "The mean index rises by 0.1724 from 656 to 486 nm, for an Abbe number of 8.4, which doesn't count, since the crystal absorbs at or near those wavelengths.", "Sunlight (AM1.5G) offers 3.6 mA/cm² above the band gap of 2.74 eV, of which a film 500 nm thick on a mirror, with no reflection at its front, absorbs 2.8. With only the radiative loss of a perfect absorber with that gap, a film's efficiency would be 6.2%.", "Spin–orbit coupling, which is left out, narrows the least direct gap by 0.19 eV, and may move the onsets by as much."]}, "run_times": {"this_property": ["HSE06 single point with band energies (10 atoms, 36 k-points, bands at 7 k-points): 24 s on 16 vCPUs (Intel Xeon).", "r²SCAN+rVV10 single point with independent-particle optics (10 atoms, 45 k-points, 124 bands, k·p interpolation between the k-points): 79 s on 4 vCPUs (Intel Xeon).", "r²SCAN+rVV10 single point with independent-particle optics (10 atoms, 45 k-points, 1 k-point for the optics, 21 empty bands): 63 s on 4 vCPUs (Intel Xeon).", "Together these used 16 vCPU-minutes."]}}